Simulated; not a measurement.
{"material": "amorphous SiO₂/largely crystalline HfO₂ with an oxide layer of 75% Zr and 25% Mg", "family": "dipole layers between amorphous silica and largely crystalline hafnia", "design": {"dopant": "Mg", "codopant": "Zr", "share": 75}, "added_cations_1e14_per_cm2": {"Mg": 1.81, "Zr": 5.44}, "method": "Learned potentials made this structure. NEP89 quenched the two films, and PET-MAD relaxed them, and then, with every mass set to 25 u, melted the middle of the stack at 5000 K, held it at 3200 K for 4.5 ps, cooled it to 1400 K in 9 ps and then to 100 K, and relaxed it. r²SCAN at 500 eV (PAW, Γ point, dipole correction) then relaxed it for up to 12 steps, towards 0.12 eV/Å. Atoms tagged 0 stayed where the potentials put them, and those tagged 2 moved as one body. The undoped stacks' and crystalline oxides' values were calculated beforehand in the DFT code, with the same PAW files. A threshold shift is the vacuum step of a blank, which is the same stack with a layer of HfO₂, less this stack's.", "check_against_measurements": "This method missed its check: for six elements, differences between mean shifts were 0.32 V off, where 0.25 was allowed and predicting no change gives 0.44. That supports a large change's direction, and not its size. The other quantities are unchecked. No measured shift was compared for Zr.", "limits": "There is no silicon channel, gate metal or fixed charge, and the layer was put at the interface by hand. The potentials have no explicit long-range electrostatics. PET-MAD's energies favour large dipoles more than r²SCAN's do, so it probably exaggerates differences between layers. The slab's free faces can set its gap. The melt's height is fixed by an assumed volume for each oxide, which the added thickness mostly repeats.", "note": "This is one small glass. Its step scatters from glass to glass by 0.6 to 1.2 V, depending on the layer, so only the mean of many is a prediction. A state's shares are as the DFT code divides it among the atoms, and another division would give other shares.", "zero_of_the_shifts": "The blank only adds HfO₂ to HfO₂, which should shift nothing, yet its vacuum step lies 0.26 ± 0.05 V from that of the stack with no layer, for an unknown cause. So the zero of these shifts is unsure by about that much, and those from the blank were mostly more negative than the measured ones. This layer's mean shift is negative from the blank and positive from the stack with no layer, so the calculation doesn't show which way it moves a threshold.", "threshold_shift_of_all_cells_V": {"mean": -0.092, "standard_error": 0.061, "cells": 128, "mean_from_the_stack_with_no_layer": 0.173}, "r2SCAN": {"vacuum_step_hafnia_less_silica_eV": -1.644, "slab_gap_eV": 4.207, "highest_filled_state_shares": {"O": 0.94, "Si": 0.01, "Hf": 0.03, "Mg": 0.0, "Zr": 0.01}, "lowest_empty_state_shares": {"O": 0.39, "Si": 0.01, "Hf": 0.08, "Mg": 0.03, "Zr": 0.48}, "threshold_shift_V": 0.004, "largest_force_left_eV_per_angstrom": 0.151, "dopants": {"Mg": {"effective_coordination_number": 4.54, "oxygen_bond_angstrom": 2.017, "share_of_its_oxygens_on_Si": 0.11, "share_of_its_oxygens_on_Hf": 1.0}, "Zr": {"effective_coordination_number": 4.8, "oxygen_bond_angstrom": 2.06, "share_of_its_oxygens_on_Si": 0.48, "share_of_its_oxygens_on_Hf": 0.48}}, "Si_O_Si_bridges": 41, "oxygens_on_one_Si": 14, "O_O_bonds": 0}, "HSE06_on_that_structure": {"vacuum_step_hafnia_less_silica_eV": -1.77, "slab_gap_eV": 5.317}, "structure_from_the_learned_potentials": {"cell_angstrom": [10.5, 10.5, 29.0], "elements": "O O Si O Si O Si O O O O Si O Si O O Si O O O O O O Si O O O O Si O O O Si Si Si O O Si O O Si O Si O O Si Si O O Si O Si Si O Si Si O O O O O O O O O O O Si O O Si Si O O Hf Hf O O O Hf Hf O O O O Hf Hf O Hf O Hf Hf O O O O O O O Hf Hf O O O O O O O O O Hf Hf O O O Hf Hf O O Hf O Hf O O O O Hf O Hf Hf O Hf Hf O O O O O Hf O Hf O O O Mg O Zr O O Mg O Zr Zr Zr O O O Zr O O O O O Zr O O", "tags": "0000110011101101010100000011000010000101101100111010111101000110010010101112212211121221222121112122111121111221121212222122211122211222121212211111111111111111111111", "positions_angstrom": [[2.664, 7.051, 7.631], [5.564, 3.476, 8.102], [6.219, 0.589, 7.132], [2.446, 10.055, 9.042], [4.469, 3.375, 12.009], [9.431, 10.346, 9.48], [6.163, 3.412, 6.602], [1.375, 8.033, 5.598], [9.408, 1.058, 13.856], [6.723, 6.768, 10.152], [0.24, 6.945, 12.416], [8.824, 4.387, 7.42], [2.011, 8.071, 17.798], [6.837, 1.603, 12.247], [7.292, 1.156, 8.244], [2.243, 5.161, 17.446], [5.41, 6.345, 6.108], [4.283, 7.454, 9.777], [6.736, 7.254, 5.799], [1.315, 1.258, 11.939], [0.376, 8.959, 7.85], [8.032, 5.595, 8.1], [9.531, 3.603, 8.66], [0.558, 3.048, 8.682], [3.46, 4.846, 8.68], [6.916, 9.828, 6.398], [2.87, 3.34, 12.16], [7.55, 2.96, 12.743], [0.179, 8.973, 6.251], [4.008, 6.889, 5.414], [3.392, 2.081, 8.702], [5.607, 4.732, 5.784], [2.318, 4.254, 16.088], [7.649, 8.38, 6.59], [3.836, 6.4, 8.558], [9.908, 4.815, 6.279], [5.872, 1.86, 6.135], [10.082, 8.002, 11.398], [5.21, 6.528, 7.707], [0.733, 8.816, 10.559], [1.411, 2.844, 11.712], [7.77, 8.082, 8.2], [5.739, 8.045, 10.394], [9.238, 7.184, 10.228], [9.162, 8.438, 5.952], [3.307, 0.58, 8.08], [8.016, 6.838, 9.195], [6.769, 5.084, 15.666], [0.298, 3.599, 12.573], [0.934, 4.253, 6.174], [5.203, 1.912, 12.236], [4.21, 3.451, 8.966], [7.776, 0.192, 9.582], [4.997, 4.697, 18.058], [0.632, 9.725, 9.235], [9.831, 9.957, 13.678], [0.987, 2.714, 5.552], [4.773, 3.658, 10.466], [1.383, 4.032, 7.703], [1.86, 5.415, 5.54], [4.829, 0.07, 7.828], [1.169, 3.087, 10.138], [7.53, 1.191, 10.848], [2.594, 0.757, 6.625], [7.766, 3.491, 6.62], [6.805, 0.378, 13.309], [0.278, 0.039, 5.745], [2.464, 6.873, 6.011], [6.603, 9.466, 9.92], [0.528, 1.597, 7.934], [2.089, 0.371, 13.066], [1.073, 1.298, 6.404], [7.028, 8.103, 18.429], [2.204, 9.932, 19.625], [8.575, 1.358, 19.377], [2.361, 8.316, 23.165], [0.891, 8.318, 21.772], [6.873, 9.966, 16.338], [8.862, 8.327, 21.564], [2.363, 1.314, 23.164], [0.649, 6.536, 18.139], [10.022, 10.117, 19.9], [2.198, 6.454, 19.663], [1.215, 10.067, 23.586], [1.739, 1.313, 18.104], [2.362, 4.812, 23.162], [10.279, 3.065, 22.049], [0.942, 9.866, 13.592], [7.616, 4.817, 23.149], [3.66, 6.564, 23.535], [5.025, 6.566, 22.059], [3.254, 8.352, 16.029], [3.659, 10.065, 23.54], [7.48, 10.176, 19.666], [4.844, 6.649, 19.766], [9.791, 6.556, 19.846], [8.862, 1.316, 21.567], [10.354, 6.335, 16.209], [0.894, 4.814, 21.766], [5.023, 10.066, 22.062], [3.291, 1.342, 19.512], [9.65, 0.746, 17.606], [4.731, 10.097, 19.903], [2.275, 3.226, 19.517], [3.608, 8.32, 21.579], [8.711, 2.896, 15.739], [9.996, 2.922, 19.885], [4.694, 2.936, 19.973], [4.488, 9.392, 14.925], [6.137, 8.317, 21.766], [5.026, 3.065, 22.059], [2.814, 1.424, 16.265], [2.686, 1.269, 14.291], [6.14, 1.314, 21.772], [9.334, 5.06, 14.316], [10.281, 6.566, 22.048], [3.356, 8.259, 19.476], [8.912, 6.569, 23.517], [6.469, 10.064, 23.584], [7.614, 8.317, 23.151], [8.865, 4.818, 21.564], [8.753, 4.628, 19.519], [1.215, 3.066, 23.586], [8.911, 10.069, 23.528], [3.611, 1.313, 21.578], [1.968, 7.62, 14.81], [5.787, 6.559, 17.854], [10.06, 4.586, 17.962], [7.617, 1.315, 23.155], [10.277, 10.069, 22.052], [3.66, 3.061, 23.535], [8.7, 8.493, 19.485], [0.846, 9.94, 18.099], [6.14, 4.817, 21.765], [6.47, 3.069, 23.58], [1.218, 6.563, 23.58], [7.111, 1.433, 17.851], [8.91, 3.068, 23.52], [3.459, 4.782, 19.426], [3.611, 4.812, 21.579], [6.055, 10.08, 18.157], [0.893, 1.317, 21.77], [6.471, 6.568, 23.579], [7.485, 3.14, 19.605], [0.75, 3.0, 18.293], [1.368, 2.964, 16.305], [4.979, 4.948, 14.997], [2.129, 4.99, 14.683], [4.994, 4.47, 13.081], [5.905, 2.933, 18.433], [7.646, 5.564, 18.066], [9.234, 3.113, 13.697], [5.076, 9.805, 13.134], [8.381, 0.628, 15.976], [9.284, 9.106, 12.365], [3.808, 3.508, 15.91], [4.572, 8.481, 17.807], [8.743, 4.9, 16.256], [3.315, 10.136, 12.352], [2.09, 10.077, 16.37], [4.362, 1.19, 17.708], [10.022, 8.324, 18.01], [9.296, 9.486, 15.13], [0.639, 6.305, 14.258], [5.501, 8.279, 11.976], [4.566, 6.629, 16.029]]}, "structure_after_r2SCAN": {"cell_angstrom": [10.5, 10.5, 29.0], "elements": "O O Si O Si O Si O O O O Si O Si O O Si O O O O O O Si O O O O Si O O O Si Si Si O O Si O O Si O Si O O Si Si O O Si O Si Si O Si Si O O O O O O O O O O O Si O O Si Si O O Hf Hf O O O Hf Hf O O O O Hf Hf O Hf O Hf Hf O O O O O O O Hf Hf O O O O O O O O O Hf Hf O O O Hf Hf O O Hf O Hf O O O O Hf O Hf Hf O Hf Hf O O O O O Hf O Hf O O O Mg O Zr O O Mg O Zr Zr Zr O O O Zr O O O O O Zr O O", "tags": "0000110011101101010100000011000010000101101100111010111101000110010010101112212211121221222121112122111121111221121212222122211122211222121212211111111111111111111111", "positions_angstrom": [[2.664, 7.051, 7.631], [5.564, 3.476, 8.102], [6.219, 0.589, 7.132], [2.446, 10.055, 9.042], [4.511, 2.992, 11.92], [9.467, 10.291, 9.461], [6.163, 3.412, 6.602], [1.375, 8.033, 5.598], [9.332, 0.582, 13.583], [6.768, 6.824, 10.199], [0.3, 6.514, 12.168], [8.824, 4.387, 7.42], [1.97, 7.306, 17.403], [6.861, 1.296, 12.288], [7.292, 1.156, 8.244], [2.134, 4.188, 17.198], [5.41, 6.345, 6.108], [4.298, 7.429, 9.789], [6.736, 7.254, 5.799], [1.134, 1.021, 11.753], [0.376, 8.959, 7.85], [8.032, 5.595, 8.1], [9.531, 3.603, 8.66], [0.558, 3.048, 8.682], [3.46, 4.846, 8.68], [6.916, 9.828, 6.398], [2.93, 2.868, 12.047], [7.516, 2.695, 12.714], [0.179, 8.973, 6.251], [4.008, 6.889, 5.414], [3.392, 2.081, 8.702], [5.607, 4.732, 5.784], [2.248, 3.352, 15.782], [7.649, 8.38, 6.59], [3.836, 6.4, 8.558], [9.908, 4.815, 6.279], [5.872, 1.86, 6.135], [10.165, 7.669, 11.248], [5.21, 6.528, 7.707], [0.758, 8.65, 10.498], [1.416, 2.611, 11.66], [7.77, 8.082, 8.2], [5.739, 8.082, 10.377], [9.346, 6.957, 10.036], [9.162, 8.438, 5.952], [3.307, 0.58, 8.08], [8.002, 6.812, 9.165], [6.64, 4.848, 15.611], [0.478, 3.431, 12.686], [0.934, 4.253, 6.174], [5.215, 1.486, 12.013], [4.21, 3.451, 8.966], [7.805, 0.103, 9.537], [4.929, 3.958, 17.562], [0.654, 9.663, 9.246], [9.806, 9.499, 13.47], [0.987, 2.714, 5.552], [4.808, 3.559, 10.464], [1.383, 4.032, 7.703], [1.86, 5.415, 5.54], [4.829, 0.07, 7.828], [1.126, 3.073, 10.157], [7.652, 0.903, 10.951], [2.594, 0.757, 6.625], [7.766, 3.491, 6.62], [6.678, 0.261, 13.55], [0.278, 0.039, 5.745], [2.464, 6.873, 6.011], [6.563, 9.457, 9.804], [0.528, 1.597, 7.934], [1.994, -0.045, 12.657], [1.073, 1.298, 6.404], [6.972, 7.391, 18.046], [2.109, 9.164, 19.214], [8.501, 0.604, 19.012], [2.278, 7.517, 22.806], [0.807, 7.52, 21.412], [6.776, 9.166, 15.978], [8.778, 7.528, 21.205], [2.28, 0.515, 22.805], [0.64, 5.758, 17.832], [9.928, 9.339, 19.54], [2.161, 5.677, 19.292], [1.132, 9.268, 23.226], [1.704, 0.578, 17.702], [2.279, 4.013, 22.803], [10.195, 2.266, 21.69], [0.911, 9.465, 13.303], [7.532, 4.019, 22.79], [3.577, 5.766, 23.176], [4.942, 5.768, 21.7], [3.094, 7.696, 15.68], [3.575, 9.266, 23.181], [7.406, 9.43, 19.282], [4.78, 5.842, 19.398], [9.772, 5.784, 19.528], [8.778, 0.518, 21.208], [10.502, 5.616, 15.855], [0.81, 4.016, 21.407], [4.939, 9.267, 21.702], [3.197, 0.562, 19.152], [9.537, 0.068, 17.264], [4.652, 9.289, 19.578], [2.202, 2.424, 19.221], [3.524, 7.521, 21.22], [8.565, 2.489, 15.497], [9.946, 2.137, 19.512], [4.64, 2.173, 19.574], [4.153, 9.248, 14.901], [6.054, 7.518, 21.406], [4.943, 2.266, 21.699], [2.825, 0.507, 15.882], [2.84, 0.705, 13.847], [6.056, 0.516, 21.413], [9.195, 4.623, 14.04], [10.197, 5.768, 21.688], [3.297, 7.509, 19.116], [8.829, 5.771, 23.158], [6.386, 9.265, 23.224], [7.531, 7.519, 22.791], [8.782, 4.019, 21.205], [8.711, 3.855, 19.186], [1.132, 2.268, 23.226], [8.827, 9.27, 23.168], [3.528, 0.514, 21.219], [1.998, 6.934, 14.318], [5.756, 5.876, 17.474], [9.986, 3.894, 17.605], [7.533, 0.516, 22.796], [10.194, 9.27, 21.693], [3.576, 2.263, 23.175], [8.629, 7.718, 19.132], [0.689, 9.228, 17.715], [6.056, 4.019, 21.405], [6.387, 2.271, 23.221], [1.134, 5.765, 23.221], [7.004, 0.703, 17.433], [8.826, 2.269, 23.161], [3.401, 3.978, 19.04], [3.528, 4.013, 21.219], [5.954, 9.327, 17.808], [0.81, 0.518, 21.411], [6.388, 5.769, 23.219], [7.427, 2.373, 19.232], [0.69, 2.258, 17.894], [1.221, 2.12, 15.789], [4.82, 4.256, 15.024], [2.355, 4.341, 14.531], [5.039, 3.921, 13.111], [5.865, 2.225, 18.062], [7.589, 4.902, 17.905], [9.255, 2.641, 13.579], [4.769, 9.825, 13.098], [8.104, 0.006, 15.621], [9.234, 8.652, 12.194], [3.728, 2.577, 15.713], [4.507, 7.769, 17.471], [8.655, 4.473, 15.986], [3.189, 9.741, 11.875], [1.762, 9.327, 15.952], [4.289, 0.302, 17.386], [9.958, 7.532, 17.671], [9.277, 8.992, 14.9], [0.709, 5.518, 13.864], [5.525, 8.43, 11.951], [4.363, 6.021, 15.755]]}, "run_times": ["melt and quench of 2 cells with the learned potential PET-MAD, 64 runs (166 atoms): 2,265 to 5,915 s each on 4 vCPUs (AMD EPYC, Intel Xeon).", "r²SCAN relaxation, 128 runs (166 atoms): 116 to 1,186 s each on 16 vCPUs (AMD EPYC, Intel Xeon).", "HSE06 single point, 4 runs (166 atoms): 663 to 795 s each on 16 vCPUs (AMD EPYC, Intel Xeon)."]}